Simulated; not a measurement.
{"formula": "MoO3", "space_group": "Cmcm", "property": "electric field gradients and quadrupole couplings", "method": {"name": "r²SCAN+rVV10", "program": "dft", "known_error": "In our tests on 74 crystals, 83 quadrupole couplings of various elements lay typically 10% from the measured ones, and within 25% four times in five, though small ones can be far off."}, "notes": ["The gradients are for atoms at rest. Vzz is the tensor's principal value of largest size. A coupling is the size of eQVzz/h, for the isotope's tabulated quadrupole moment Q (Stone, IAEA, INDC(NDS)-0833, 2021). A site's number counts its element's sites in the structure's order."], "caution": "Some of these results are doubtful; see the notes after them.", "structure": {"cell": {"a": 3.744, "b": 14.083, "c": 3.725}, "sites": [["Mo", "4c", 0, 0.1058, 0.25], ["O", "4c", 0, 0.2239, 0.25], ["O", "4c", 0, 0.5847, 0.25], ["O", "4c", 0, 0.931, 0.25]], "relaxed_in": "r²SCAN+rVV10", "starting_structure": "a calculated one from the Materials Project"}, "values": {"sites": {"Mo": {"Vzz_1e21_V_per_m2": -9.94, "asymmetry": 0.93, "isotope": "95Mo", "quadrupole_coupling_size_MHz": 5.29, "highest_NQR_line_MHz": 1.42}, "O1": {"Vzz_1e21_V_per_m2": 2.84, "asymmetry": 0.8, "Vzz_axis": "along c", "isotope": "17O", "quadrupole_coupling_size_MHz": 1.76, "highest_NQR_line_MHz": 0.48}, "O2": {"Vzz_1e21_V_per_m2": -5.06, "asymmetry": 0.72, "Vzz_axis": "along b", "isotope": "17O", "quadrupole_coupling_size_MHz": 3.13, "highest_NQR_line_MHz": 0.868}, "O3": {"Vzz_1e21_V_per_m2": 5.9, "asymmetry": 0.23, "Vzz_axis": "along c", "isotope": "17O", "quadrupole_coupling_size_MHz": 3.65, "highest_NQR_line_MHz": 1.09}}}, "ground_state": {"method": "r²SCAN+rVV10", "program": "dft", "energy_above_hull_meV_per_atom": 47, "magnetic_order": "none"}, "notes_on_the_results": {"notes": ["By Löwdin's projections, O1's p orbital along the axis of Vzz holds 1.47 electrons, and the two across it 1.52 each on average; O2's p orbital along the axis of Vzz holds 1.71 electrons, and the two across it 1.56 each on average; O3's p orbital along the axis of Vzz holds 1.54 electrons, and the two across it 1.68 each on average. These counts move charge from anions to cations, so they compare only between sites with like neighbours, and to about 0.03 electron. So small an imbalance says little about the gradient.", "Where the asymmetry is near 1, Vzz's sign and axis say little.", "The remaining notes are on the crystal's structure and ground state.", "The crystal lies 47 meV per atom above another structure of this formula, in space group P2_1/c.", "In r²SCAN+rVV10, a gap as narrow as this crystal's is often half the real one, or less."]}, "run_times": {"this_property": ["r²SCAN+rVV10 single point with electric field gradients (8 atoms, 384 k-points): 5 s on 4 vCPUs (AMD EPYC).", "r²SCAN+rVV10 single point (8 atoms, 384 k-points): 6 s on 4 vCPUs (AMD EPYC).", "Together these used 44 vCPU-seconds."]}}